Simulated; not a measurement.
{"formula": "RbAg2PSe3S", "space_group": "Cm", "property": "refractive index and optical absorption", "method": {"name": "r²SCAN+rVV10 by independent particles, moved to HSE06's gap, without excitons, local fields, phonons or spin–orbit coupling", "program": "dft", "known_error": "In our tests on 54 crystals with direct gaps over 1.2 eV, it missed the refractive index measured below the gap by 3% on average, while Abbe numbers were about a quarter too high, and absorption near the edge was often only half the measured."}, "notes": ["Local fields, which are strong in a molecule or a molecular ion, would lower the index most along its bonds, and can halve the birefringence.", "The onsets share the error of HSE06's gap. In our tests on 80 compounds of Cu or Ag, HSE06 missed the measured gap by 0.35 eV on average, and was usually too narrow.", "Coordinates of k are in the reciprocal axes of the conventional cell.", "The remaining notes are on the crystal's structure and ground state.", "r²SCAN+rVV10 puts Cu's and Ag's filled d levels too high, so such a compound's gap is typically 0.6 to 1.1 eV too narrow, and can close."], "caution": "The crystal's structure or ground state is in some doubt; see the notes after the results.", "structure": {"cell": {"a": 8.505, "b": 9.726, "c": 6.237, "beta": 129.24}, "sites": [["Rb", "2a", 0, 0, 0], ["Ag", "4b", 0.0597, 0.2513, 0.5911], ["P", "2a", 0.5379, 0, 0.0799], ["Se", "2a", 0.2264, 0, 0.6756], ["Se", "4b", 0.1946, 0.3118, 0.1011], ["S", "2a", 0.5324, 0, 0.4035]], "relaxed_in": "r²SCAN+rVV10", "starting_structure": "a calculated one from the Open Quantum Materials Database"}, "values": {"refractive_index_at_long_wavelengths": 2.48, "electronic_permittivity": 6.17, "refractive_index_at_589_nm": 2.7, "refractive_index_at_589_nm_by_polarisation": {"at 23° from a": 2.55, "along b": 2.76, "at 62° from c": 2.78}, "birefringence_at_long_wavelengths": 0.18, "birefringence_at_589_nm": 0.23, "abbe_number": null, "onset_of_direct_absorption_at_1_per_μm_eV": 2.65, "onset_above_band_gap_eV": 1.03, "onset_of_direct_absorption_at_10_per_μm_eV": 3.04, "direct_absorption_at_589_nm_per_μm": 0, "efficiency_of_an_ideal_solar_cell_0.5_μm_thick_by_direct_absorption_percent": 6.6}, "ground_state": {"method": "r²SCAN+rVV10", "program": "dft", "energy_above_hull_meV_per_atom": 13, "magnetic_order": "none"}, "notes_on_the_results": {"notes": ["Every transition is moved up by 0.64 eV, which makes the least direct gap 2.14 eV, as in HSE06. The band gap in HSE06 is 1.62 eV, and without phonons nothing is absorbed between the two.", "The transition across r²SCAN+rVV10's least direct gap, at the zone-boundary point k = (1, 0, −0.5), is weak: its Kane energy 2|p|²/m is 0.11 eV, as a mean over polarisations. The first transition at that point whose mean Kane energy is 1 eV or more lies 1.55 eV higher.", "Direct absorption that is under 1 per μm, but can still matter in a thick piece, begins at the least direct gap of 2.14 eV.", "Some polarisation reaches 1 per μm at 2.55 eV, and at 2.78 eV all of them do, a spread of 0.22 eV. The first polarisation lies at 4° from a and the last along b, 90° apart.", "Up to 9 eV, the mean ε₂, smoothed by 0.1 eV, has peaks of 7.3 at 4.3 eV, 7.4 at 5.0 eV, 7.1 at 5.7 eV and 7.5 at 8.1 eV.", "The mean index rises by 0.2394 from 656 to 486 nm, for an Abbe number of 7.1, which doesn't count, since the crystal absorbs at or near those wavelengths.", "Sunlight (AM1.5G) offers 24.8 mA/cm² above the band gap of 1.62 eV, of which a film 500 nm thick on a mirror, with no reflection at its front, absorbs 5.6 by direct transitions. With only the radiative loss of a perfect absorber with that gap, a film's efficiency would be 6.6%. With so indirect a gap a real film also absorbs with a phonon's help, as silicon does, and could be far more efficient.", "The remaining notes are on the crystal's structure and ground state.", "The crystal's relaxation moved far from the starting structure."]}, "run_times": {"this_property": ["HSE06 single point with band energies (8 atoms, 80 k-points, bands at 3 k-points): 48 s on 16 vCPUs (Intel Xeon).", "r²SCAN+rVV10 single point with independent-particle optics (8 atoms, 90 k-points, 90 bands, k·p interpolation between the k-points): 80 s on 4 vCPUs (Intel Xeon).", "r²SCAN+rVV10 single point with independent-particle optics (8 atoms, 90 k-points, 1 k-point for the optics, 13 empty bands): 51 s on 4 vCPUs (Intel Xeon).", "Together these used 22 vCPU-minutes."]}}